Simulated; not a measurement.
{"formula": "La2Pd2Cu", "space_group": "Immm", "property": "plasma frequency and Fermi velocity", "method": {"name": "r²SCAN", "program": "The DFT code and BoltzTraP2 26.3.1", "known_error": "In our tests on 28 metals, its plasma frequencies missed the measured ones by 13% in the median and were mostly too high, most of all in the magnets Fe and FeSn, at 1.7 and 2.6 times the measured."}, "notes": ["BoltzTraP2 interpolated the bands from 766 irreducible k-points. The sums over the Fermi surface are at 300 K, without spin–orbit coupling. The plasma frequency is Drude's, unscreened. All electrons are taken to have one mean free path λ, which isn't calculated. Correlations that make electrons heavier are left out."], "values": {"plasma_frequency_eV": 3.86, "rms_fermi_velocity_1e5_m_per_s": 4.09, "resistivity_times_mean_free_path_1e-16_ohm_m2": 14.8, "lowest_plasma_frequency_eV": 3.32, "highest_plasma_frequency_eV": 4.19, "resistivity_times_mean_free_path_along_best_axis_1e-16_ohm_m2": 12.5, "resistivity_times_mean_free_path_along_worst_axis_1e-16_ohm_m2": 19.1}, "structure": {"cell": {"a": 4.586, "b": 5.675, "c": 8.558}, "sites": [["La", "4i", 0, 0, 0.3057], ["Pd", "4g", 0, 0.251, 0], ["Cu", "2b", 0, 0.5, 0.5]], "relaxed_in": "r²SCAN", "starting_structure": "a calculated one from the Alexandria database"}, "ground_state": {"method": "r²SCAN", "program": "dft", "energy_above_hull_meV_per_atom": 68, "magnetic_order": "none"}, "notes_on_the_results": {"notes": ["The plasma frequency is 4.19 eV along a, 4.01 along b and 3.32 along c, with a root mean square of 3.86. On their own k-mesh, these sums have 0.76 states per eV and atom at the Fermi level.", "The resistivity times λ is 12.5 × 10⁻¹⁶ Ω m² along a, 14.2 along b and 19.1 along c, with a harmonic mean of 14.8.", "The remaining notes are on the crystal's structure and ground state.", "Another structure of this formula, one from Alexandria in space group C2/m, lies 29 meV per atom below the crystal."]}, "run_times": {"this_property": ["r²SCAN single point with band energies, 4 runs (5 atoms, 576 k-points): from 13 s (bands at 115 k-points) to 51 s (bands at 320 k-points) on 4 vCPUs, summing to 2.0 min.", "r²SCAN single point with band energies (5 atoms, 576 k-points, bands at 766 k-points): 13 s on 16 vCPUs (Intel Xeon).", "BoltzTraP2, band interpolation and Boltzmann transport, 3 runs (5 atoms, 4 bands): from 4 s (298 irreducible k-points) to 6 s (766 irreducible k-points) on 4 vCPUs (Intel Xeon), summing to 15 s.", "Together these used 13 vCPU-minutes."]}}